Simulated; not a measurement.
{"formula": "Y5Co4Si10", "space_group": "P4/mbm", "property": "Bader charges", "method": {"name": "r²SCAN, with Bader's analysis of the density", "program": "our DFT code", "known_error": "In our tests on over 100 crystals, our DFT code's and VASP's mean charges of an element differed by 0.01 e in the median, and by about 0.3 e at most, in perchlorates, where our DFT code's match a calculation with all the electrons."}, "notes": ["Sites are numbered by element in the order of the structure's list, and are given only where an element's atoms differ by 0.05 e or more.", "A Bader charge is not an oxidation state: in a salt it's usually smaller, and in an alloy it also counts how the atoms share the space.", "Our own script averages the atoms' charges, and gives any maximum of the density on a bond between two like atoms of a non-metal or metalloid to those atoms.", "Electrons between the atoms, as in an electride, count as an atom's unless the density has a maximum there.", "The remaining notes are on the crystal's structure and ground state.", "r²SCAN puts the magnetic metals Cr, Fe and Co too low in energy beside many of their compounds, so one that has been made can seem unstable, most of all where that element is among its competing phases."], "values": {"mean_charges_e": {"Y": 1.64, "Co": -0.87, "Si": -0.47}, "charges_of_unlike_sites_e": {"Y1": 1.64, "Y2": 1.68, "Y3": 1.6, "Si1": -0.97, "Si2": -0.45, "Si3": -0.25}, "mean_basin_volumes_Å3": {"Y": 14.2, "Co": 14.6, "Si": 18.2}}, "structure": {"cell": {"a": 12.38, "c": 4.063}, "sites": [["Y", "2a", 0, 0, 0], ["Y", "4h", 0.1099, 0.6099, 0.5], ["Y", "4h", 0.3206, 0.8206, 0.5], ["Co", "8i", 0.0255, 0.2436, 0], ["Si", "4g", 0.4313, 0.9313, 0], ["Si", "8i", 0.1519, 0.8014, 0], ["Si", "8j", -0.0055, 0.1701, 0.5]], "relaxed_in": "r²SCAN", "starting_structure": "a guess, made by putting other elements into a known structure and scaling its cell"}, "ground_state": {"method": "r²SCAN", "program": "our DFT code", "energy_above_hull_meV_per_atom": 60, "magnetic_order": "none"}, "run_times": {"this_property": ["Our DFT code, r²SCAN single point with Bader charges (38 atoms, 144 k-points): 40 s on 16 vCPUs (AMD EPYC)."]}}